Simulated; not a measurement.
{"formula": "CaNiPt", "space_group": "Imma", "property": "Bader charges", "method": {"name": "r²SCAN, with Bader's analysis of the density", "program": "our DFT code", "known_error": "In our tests on over 100 crystals, our DFT code's and VASP's mean charges of an element differed by 0.01 e in the median, and by about 0.3 e at most, in perchlorates, where our DFT code's match a calculation with all the electrons."}, "notes": ["A Bader charge is not an oxidation state: in a salt it's usually smaller, and in an alloy it also counts how the atoms share the space.", "Our own script averages the atoms' charges, and gives any maximum of the density on a bond between two like atoms of a non-metal or metalloid to those atoms.", "Electrons between the atoms, as in an electride, count as an atom's unless the density has a maximum there.", "The values leave out spin–orbit coupling."], "structure": {"cell": {"a": 5.086, "b": 5.436, "c": 7.281}, "sites": [["Ca", "4e", 0, 0.25, 0.6217], ["Ni", "4c", 0.25, 0.25, 0.25], ["Pt", "4a", 0, 0, 0]], "relaxed_in": "r²SCAN", "starting_structure": "a calculated one from the Open Quantum Materials Database"}, "values": {"mean_charges_e": {"Ca": 1.34, "Ni": -0.24, "Pt": -1.11}, "mean_basin_volumes_Å3": {"Ca": 12.5, "Ni": 15.0, "Pt": 22.9}}, "ground_state": {"method": "r²SCAN", "program": "our DFT code", "energy_above_hull_meV_per_atom": 0, "magnetic_order": "none"}, "run_times": {"this_property": ["Our DFT code, r²SCAN single point with Bader charges (6 atoms, 10×10×10 k-mesh): 27 s on 4 vCPUs (AMD EPYC)."]}}